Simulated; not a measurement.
{"reaction": "BiEt3 + NH3 → BiEt2(NH2) + C2H6", "what": "Exchange of Et in triethylbismuth with NH3, in the gas", "ligands": {"Et": "ethyl", "NH2": "amido"}, "about": "Each species is calculated as one uncharged molecule in vacuum, in its lowest form found, whatever its form in a real solid, liquid or vapour. Molecules are chosen to fill series, and some have never been made.", "series": ["Exchange of Et in MEt3 with NH3, in the gas", "Exchange of X in BiX3 with NH3, in the gas"], "method": {"program": "The DFT code, in Gaussian basis sets, with all electrons and scalar relativity (X2C).", "structures": "Shapes, conformers and spins were searched with the learned potential OrbMol-v2. The lowest few of each spin were then relaxed in PBE0-D3(BJ), which also gave the harmonic vibrations. That used x2c-TZVPPall on C and H, and the energies' basis on other atoms.", "energies": "Single points on those structures, each with a search for lower electronic states, in x2c-TZVPPall (quadruple zeta from K on) with added diffuse functions, and with no counterpoise correction. Open shells are unrestricted, and so is a singlet where that lowers it. Each species has the spin that is lowest in ωB97M-V, which is the main method. ωB97M(2) is a double hybrid.", "CCSD(T)": "On restricted Hartree–Fock orbitals, in x2c-TZVPPall, plus MP2's change on going to x2c-QZVPPall with added diffuse functions. Hf to Hg instead have cc-pwCVTZ-PP and cc-pwCVQZ-PP, with core potentials. The valence is correlated, with any shells just under it, and the rest is frozen. It isn't extrapolated to a complete basis.", "thermal_terms": "An ideal gas at 1 bar, of rigid rotors with PBE0-D3(BJ)'s unscaled harmonic vibrations. The entropy of modes under about 100 cm⁻¹ is damped by Grimme's formula. Only one conformer counts, so entropies and free energies of floppy molecules are rough. All the methods share these terms, and the spin–orbit shift.", "charges_and_bond_orders": "Intrinsic charges and spin populations come from the DFT code's own form of intrinsic atomic orbitals, and bond orders are Wiberg–Mayer indices in similar orbitals.", "spin_orbit_coupling": "Its shift is that of self-consistent two-component PBE0, in a triple-zeta basis with spin–orbit core potentials on heavy atoms. A light degenerate radical has its first-order lowering instead, and a free F, Cl or Br atom has its hydride's shift plus that lowering (an atom's from the DFT code's built-in PBE atom)."}, "check_against_measurements": "This reaction counts as unchecked, as the check had too few cases like it. On 30 measured exchange enthalpies (nearly all the mean, per ligand, of replacing all of a centre's halides, methyls or hydrides with HF or water), ωB97M-V is off by a mean of 5 kJ/mol (11%), and passes the marks that were set beforehand.", "check_of_the_search": "Of 139 random reactions that were searched again, with 2.5 times the effort and other random starts, 0 of 263 species and 2 of 32 saddles came out over 4 kJ/mol lower. The largest fall in a barrier was 41 kJ/mol (13%). The reaction enthalpies moved by a mean of 0.1 kJ/mol (0.04%). That leaves out 1 whose repeat hadn't ended.", "products_less_reactants": {"enthalpy_at_298_K_kJ_per_mol": {"ωB97M-V": -8.9, "PBE0-D3(BJ)": -6.5, "r²SCAN-D4": -12.8, "ωB97M(2)": -9.2, "CCSD(T)": -6.4}, "agreement": "The 5 values agree on its sign. They span 6 kJ/mol, or 72% of ωB97M-V's.", "its_parts_kJ_per_mol": {"ωB97M-V electronic energy": -9.5, "spin–orbit shift": 1.5, "PBE0-D3(BJ) zero-point energy": 1.1, "heating to 298 K": -2.0}, "PBE0-D3(BJ)_entropy_at_298_K_J_per_mol_K": 15, "ωB97M-V_Gibbs_energy_at_1_bar_kJ_per_mol": {"298 K": -13, "500 K": -17, "700 K": -21}, "D3(BJ)_dispersion's_part_of_PBE0's_value_kJ_per_mol": 6.0}, "barrier": {"path": "One step, in the reactant's spin, in which one molecule of the co-reactant binds to the centre, and passes a hydrogen to the leaving ligand's donor atom. No other mechanism was searched, and one may be faster. Any complex of the two reactants isn't calculated here. Where a Lewis acid meets a base such as NH3 or H2O, the barrier from their complex can be higher by 100 kJ/mol or more.", "search": "It's the lowest found in 32 tries with the learned potential OrbMol-v2, refined in PBE0-D3(BJ). Only the potential's own saddle, which lies close by, was followed downhill to both sides.", "check_against_measurements": "This kind of step is unchecked, as the check had no such case. A check on 9 measured activation energies (of β-hydride elimination from alkyls of B, Al and Ga, and of the decay of SiH4, Si2H6 and GeH4) missed its marks, as only 5 gave a saddle in PBE0. With ωB97M-V added for such saddles, 9 of the same cases give one, and ωB97M-V is off by a mean of 10 kJ/mol (6.3%), and most on Si2H6, whose saddle lies under its products. Its changes between like molecules are 83% off, and too few are clear for a verdict.", "from_the_separate_reactants_to_the_saddle_without_tunnelling": {"enthalpy_at_298_K_kJ_per_mol": {"ωB97M-V": 183.7, "PBE0-D3(BJ)": 170.4, "r²SCAN-D4": 164.2, "ωB97M(2)": 188.4, "CCSD(T)": 189.9}, "agreement": "The 5 values agree on its sign. They span 26 kJ/mol, or 14% of ωB97M-V's.", "its_parts_kJ_per_mol": {"ωB97M-V electronic energy": 195.7, "spin–orbit shift": 0.3, "PBE0-D3(BJ) zero-point energy": -8.8, "heating to 298 K": -3.5}, "PBE0-D3(BJ)_entropy_at_298_K_J_per_mol_K": -144, "ωB97M-V_Gibbs_energy_at_1_bar_kJ_per_mol": {"298 K": 227, "500 K": 256, "700 K": 285}, "D3(BJ)_dispersion's_part_of_PBE0's_value_kJ_per_mol": -10.4}, "saddle_in_PBE0-D3(BJ)": {"imaginary_wavenumber_cm⁻¹": 997, "breaking": [{"bond": "N–H", "length_Å": 1.161, "order": 0.57}, {"bond": "Bi–C", "length_Å": 2.897, "order": 0.26}], "forming": [{"bond": "C–H", "length_Å": 1.61, "order": 0.29}, {"bond": "Bi–N", "length_Å": 2.309, "order": 0.54}], "moving_hydrogen's_intrinsic_charge_e": 0.28, "centre's_intrinsic_charge_e": 0.88, "atoms_Å": "Bi 0.000 0.000 0.000; C -0.660 -2.061 2.294; C -1.346 -0.873 1.645; H -1.278 -2.528 3.068; H -0.424 -2.842 1.565; H 0.281 -1.774 2.773; H -2.289 -1.165 1.177; H -1.569 -0.092 2.375; C 1.860 1.565 -2.184; C 0.739 2.352 -1.522; H 2.596 2.196 -2.699; H 1.475 0.860 -2.929; H 2.433 0.965 -1.463; H 0.222 2.941 -2.293; H 1.159 3.081 -0.817; C 0.525 2.237 2.217; C 1.243 1.094 1.532; H -0.392 1.906 2.713; H 1.154 2.696 2.985; H 0.264 3.023 1.505; H 1.550 0.328 2.248; H 2.126 1.440 0.996; N -1.596 1.648 -0.261; H -0.709 2.079 -0.873; H -2.428 1.408 -0.788; H -1.862 2.160 0.573"}}, "rates": {"method": "Transition-state theory for this one path, with no tunnelling or recrossing, for a free precursor molecule in 100 Pa of the co-reactant. It's capped where the step or its reverse would outrun the collisions of hard spheres 5 Å across. Where the two bind by over about 90 kJ/mol, most of the precursor can be held as their complex, and reacts more slowly than this. It's the forward rate alone, in the high-pressure limit, so a small molecule at a reactor's pressure can be far slower, and a surface far faster. The rates aren't checked against measurements, and an error of 10 kJ/mol changes one 8-fold at 300 °C. The methods share their entropies, whose error can be tenfold too, and isn't in the spread.", "200 °C": {"log10_of_the_rate_per_s": {"ωB97M-V": -17.8, "PBE0-D3(BJ)": -16.4, "r²SCAN-D4": -15.7, "ωB97M(2)": -18.4, "CCSD(T)": -18.5}, "spread_across_methods_in_powers_of_ten": 2.8, "in_ωB97M-V": {"set_by": "the saddle", "ΔH_kJ_per_mol": 185, "log10_of_the_prefactor_of_exp(−ΔH/RT)_per_s": 2.6}}, "300 °C": {"log10_of_the_rate_per_s": {"ωB97M-V": -14.2, "PBE0-D3(BJ)": -13.0, "r²SCAN-D4": -12.4, "ωB97M(2)": -14.6, "CCSD(T)": -14.8}, "spread_across_methods_in_powers_of_ten": 2.3, "in_ωB97M-V": {"set_by": "the saddle", "ΔH_kJ_per_mol": 186, "log10_of_the_prefactor_of_exp(−ΔH/RT)_per_s": 2.7}}, "400 °C": {"log10_of_the_rate_per_s": {"ωB97M-V": -11.7, "PBE0-D3(BJ)": -10.6, "r²SCAN-D4": -10.1, "ωB97M(2)": -12.0, "CCSD(T)": -12.1}, "spread_across_methods_in_powers_of_ten": 2.0, "in_ωB97M-V": {"set_by": "the saddle", "ΔH_kJ_per_mol": 187, "log10_of_the_prefactor_of_exp(−ΔH/RT)_per_s": 2.9}}}, "species": [{"species": "BiEt3", "name": "triethylbismuth", "formula": "C6H15Bi", "spin": "singlet", "starts_relaxed": {"by the learned potential": 32, "by DFT, until clearly higher": 3}, "in_PBE0-D3(BJ)": {"bonds_to_the_centre": [{"ligand": "Et", "count": 3, "distances_Å": {"Bi–C": 2.264}, "bond_order": 0.93, "relaxed_force_constant_N_per_m": 172, "ligand's_intrinsic_charge_e": -0.22}], "angles_degrees": {"C–Bi–C": [94]}, "centre's_charge_e": {"intrinsic": 0.65, "Bader": 0.89}, "dipole_moment_D": 0.21, "highest_filled_level_eV": -6.27, "orbital_gap_eV": 6.09, "zero_point_energy_kJ_per_mol": 510.7, "entropy_at_298_K_J_per_mol_K": 449, "strongest_harmonic_infrared_bands_[cm⁻¹,km/mol]": [[1185, 32], [3029, 149], [3064, 33], [3091, 85], [3126, 81]], "atoms_Å": "Bi 0.000 0.000 0.000; C -1.010 -0.824 2.888; C -1.210 0.300 1.890; H -1.612 -0.678 3.790; H -1.291 -1.793 2.467; H 0.033 -0.900 3.205; H -2.253 0.377 1.577; H -0.917 1.266 2.303; C 1.109 2.571 -1.483; C -0.028 2.195 -0.553; H 1.075 3.630 -1.758; H 1.080 1.996 -2.411; H 2.083 2.390 -1.021; H -1.000 2.382 -1.013; H 0.009 2.756 0.382; C 2.143 1.290 2.032; C 1.999 0.132 1.068; H 1.399 1.248 2.830; H 3.128 1.294 2.510; H 2.026 2.252 1.529; H 2.122 -0.829 1.572; H 2.749 0.173 0.275"}}, {"species": "NH3", "name": "ammonia", "formula": "H3N", "smiles": "N", "spin": "singlet"}, {"species": "BiEt2(NH2)", "name": "amidodiethylbismuth", "formula": "C4H12BiN", "spin": "singlet", "starts_relaxed": {"by the learned potential": 32, "by DFT, until clearly higher": 3}, "in_PBE0-D3(BJ)": {"bonds_to_the_centre": [{"ligand": "Et", "count": 2, "distances_Å": {"Bi–C": 2.263}, "bond_order": 0.91, "relaxed_force_constant_N_per_m": 167, "ligand's_intrinsic_charge_e": -0.23}, {"ligand": "NH2", "count": 1, "distances_Å": {"Bi–N": 2.154}, "bond_order": 0.88, "relaxed_force_constant_N_per_m": 202, "ligand's_intrinsic_charge_e": -0.37}], "angles_degrees": {"C–Bi–C": [93], "C–Bi–N": [93, 96]}, "centre's_charge_e": {"intrinsic": 0.82, "Bader": 1.08}, "dipole_moment_D": 1.42, "highest_filled_level_eV": -6.41, "orbital_gap_eV": 5.89, "zero_point_energy_kJ_per_mol": 406.4, "entropy_at_298_K_J_per_mol_K": 429, "strongest_harmonic_infrared_bands_[cm⁻¹,km/mol]": [[503, 72], [665, 47], [3030, 91], [3091, 48], [3125, 53]], "atoms_Å": "Bi 0.000 0.000 0.000; C -1.202 -1.562 2.487; C -1.485 -0.309 1.680; H -1.222 -2.460 1.864; H -0.220 -1.519 2.963; H -1.940 -1.709 3.281; H -1.441 0.588 2.300; H -2.472 -0.343 1.216; C 1.543 1.213 2.513; C 1.755 0.200 1.408; H 2.442 1.332 3.126; H 1.295 2.193 2.102; H 0.734 0.916 3.185; H 1.959 -0.801 1.798; H 2.594 0.478 0.768; N -0.257 2.135 -0.134; H -0.850 2.466 0.619; H -0.739 2.363 -0.995"}}, {"species": "C2H6", "name": "ethane", "formula": "C2H6", "smiles": "CC", "spin": "singlet"}], "run_times": ["search over shapes, conformers and spins, with the learned potential OrbMol-v2, 4 runs (4 to 22 atoms): 11 to 183 s each on 4 vCPUs (AMD EPYC, Intel Xeon).", "PBE0-D3(BJ) relaxations and vibrations, in the DFT code, 2 runs (18 to 22 atoms): 423 to 589 s each on 8 vCPUs (AMD EPYC).", "single points in four functionals, with PBE0's charges and bond orders, in the DFT code, 2 runs (18 to 22 atoms): 145 to 180 s each on 8 vCPUs (AMD EPYC).", "PBE0-D3(BJ) relaxations and vibrations, in the DFT code, 2 runs (4 to 8 atoms): 7 to 12 s each on 4 vCPUs (AMD EPYC).", "single points in four functionals, with PBE0's charges and bond orders, in the DFT code, 2 runs (4 to 8 atoms): 15 to 19 s each on 4 vCPUs (AMD EPYC).", "PBE0 single points without and with spin–orbit coupling, in the DFT code, 3 runs (18 to 26 atoms): 13 to 21 s each on 8 vCPUs (AMD EPYC).", "CCSD(T) in a triple-zeta basis, and MP2 in a quadruple-zeta one, in the DFT code (22 atoms): 296 s on 32 vCPUs (Intel Xeon).", "PBE0 single points without and with spin–orbit coupling, in the DFT code, 2 runs (4 to 8 atoms): 3 to 5 s each on 4 vCPUs (AMD EPYC).", "CCSD(T) in a triple-zeta basis, and MP2 in a quadruple-zeta one, in the DFT code, 2 runs (4 to 8 atoms): 3 to 8 s each on 4 vCPUs (AMD EPYC).", "CCSD(T) in a triple-zeta basis, and MP2 in a quadruple-zeta one, in the DFT code (18 atoms): 222 s on 16 vCPUs (AMD EPYC).", "search for the saddle point, with the learned potential OrbMol-v2 (26 atoms): 806 s on 4 vCPUs (AMD EPYC).", "PBE0-D3(BJ) saddle search and vibrations, in the DFT code (26 atoms): 179 s on 16 vCPUs (AMD EPYC).", "single points in four functionals, with PBE0's charges and bond orders, in the DFT code (26 atoms): 141 s on 16 vCPUs (AMD EPYC).", "CCSD(T) in a triple-zeta basis, and MP2 in a quadruple-zeta one, in the DFT code (26 atoms): 25 s on one H200."]}